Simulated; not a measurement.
{"formula": "HoBe13", "space_group": "Fm-3c", "property": "electric field gradients and quadrupole couplings", "method": {"name": "r²SCAN", "program": "our DFT code", "known_error": "In our tests on 74 crystals, 83 quadrupole couplings of various elements lay typically 10% from the measured ones, and within 25% four times in five, though small ones can be far off."}, "notes": ["The gradients are for atoms at rest. Vzz is the tensor's principal value of largest size. A coupling is the size of eQVzz/h, for the isotope's tabulated quadrupole moment Q (Stone, IAEA, INDC(NDS)-0833, 2021). A site's number counts its element's sites in the structure's order.", "In our tests on five metals of lanthanides with 4f in the core, each relaxed in both codes, our DFT code's and VASP's gradients at atoms other than the lanthanide and Pt differed by up to a quarter, and small ones and their asymmetries by more.", "Any hyperfine field from the 4f moments of Ho is left out.", "The remaining notes are on the crystal's structure and ground state.", "Ho is calculated as trivalent, with its 4f electrons held in the core, so their moment and levels are left out. Its PAW file is pslibrary's, regenerated with an added f projector that was set by agreement with VASP."], "structure": {"cell": {"a": 10.161}, "sites": [["Ho", "8a", 0.25, 0.25, 0.25], ["Be", "8b", 0, 0, 0], ["Be", "96i", 0, 0.1141, 0.1766]], "relaxed_in": "r²SCAN", "starting_structure": "a calculated one from the Materials Project"}, "values": {"sites": {"Ho": {"Vzz_1e21_V_per_m2": 0.0}, "Be1": {"Vzz_1e21_V_per_m2": 0.0}, "Be2": {"Vzz_1e21_V_per_m2": 0.14, "asymmetry": 0.6, "Vzz_axis": "towards a neighbouring Be", "isotope": "9Be", "quadrupole_coupling_size_MHz": 0.173, "highest_NQR_line_MHz": 0.091}}}, "ground_state": {"method": "r²SCAN", "program": "our DFT code", "energy_above_hull_meV_per_atom": 0, "magnetic_order_without_4f_moments": "none"}, "notes_on_the_results": {"notes": ["At Be2, a coarser mesh of k-points changes the gradient by 6%."]}, "run_times": {"this_property": ["Our DFT code, r²SCAN single point with electric field gradients, 2 runs (28 atoms): 7 s (6×6×6 k-mesh) and 8 s (7×7×7 k-mesh) on 4 vCPUs (AMD EPYC)."]}}